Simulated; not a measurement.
{"formula": "Ca2RhHfO6", "space_group": "P2_1/c", "property": "orbital make-up of the electronic states", "method": {"name": "r²SCAN, with Löwdin's projections of the states", "program": "our DFT code", "known_error": "In our tests on 61 crystals, our DFT code and VASP agreed within 0.05 eV on a centre and 1 point on a share nine times in ten, but another choice of orbitals often changes a share by 10 to 60% of itself, and typically moves a centre by 0.1 eV, or by 0.3 for an early metal's d and 0.7 for a metal's p."}, "notes": ["Our DFT code projects the states on free atoms' orbitals, made orthogonal by Löwdin's method, and our own script averages over energy, so counts and shares are approximate.", "A shell's centre is the mean energy of the middle 80% of its filled states, over all its element's atoms, and its marks are the means around their 10% and 90% points. Its count includes its share of the bonds, so a formally empty shell has one too.", "What a shell has below the lowest energy that is counted, as in the 2s bands of N, O and F, is left out, so its count can be short.", "Energies are from the Fermi level, and states are counted down to −12 eV. A shell may have gaps between its marks, so its centre is a mean and needn't be a level. Weight in a distant band can pull a mark far out, and the centre too.", "Densities of states are of both spins, and are converged to about 5%, except beside narrow peaks and in dips. Those at the Fermi level are averaged over about 0.1 eV, so beside a steep edge they take in its tail.", "The rest of the states lies in shells that aren't named, such as most elements' outer s, or in no orbital, as between the atoms. Most metals' empty p shells aren't projected on, so their neighbours' counts and shares take in part of that weight.", "The empty d shell of Ca is projected on for the shares, and not for the counts.", "The d shell of Ca is wide enough to take in part of the neighbours' states, so its weight at the Fermi level can be too high.", "These states are calculated without spin–orbit coupling, which would split Hf 5d.", "The remaining notes are on the crystal's structure and ground state.", "Without a U, r²SCAN can turn an insulating oxide or halide with moments into a metal.", "The magnetic orders were compared without spin–orbit coupling, which is strong on Rh, and can change which is lowest.", "r²SCAN can give a metal moments that are too large, or that the real one lacks, and can choose the wrong order."], "values": {"filled_shells": {"Rh 4d": {"electrons_per_atom": 6.9, "centre_eV": -3.44, "lower_mark_eV": -6.1, "upper_mark_eV": -0.4}, "Hf 5d": {"electrons_per_atom": 1.8, "centre_eV": -4.21, "lower_mark_eV": -6.0, "upper_mark_eV": -2.1}, "O 2p": {"electrons_per_atom": 5.1, "centre_eV": -3.35, "lower_mark_eV": -5.7, "upper_mark_eV": -1.5}}, "states_at_the_fermi_level_per_eV_per_atom": 0.17, "mean_states_per_eV_per_atom_in_ranges_from_the_fermi_level": {"−1.5 to 0 eV": 0.33, "−0.3 to 0 eV": 0.3, "0 to 0.3 eV": 0.32, "0 to 1.5 eV": 0.067}, "shares_at_the_fermi_level_percent": {"Rh 4d": 56, "O 2p": 39, "Ca 3d": 2, "Hf 5d": 1, "the rest": 2}, "states_at_the_fermi_level_per_eV_per_atom_of_its_element": {"Ca 3d": 0.018, "Rh 4d": 0.94, "Hf 5d": 0.014, "O 2p": 0.11}}, "structure": {"cell": {"a": 5.478, "b": 5.628, "c": 9.495, "beta": 125.02}, "sites": [["Ca", "4e", 0.2343, 0.0518, 0.7494], ["Rh", "2a", 0, 0, 0], ["Hf", "2d", 0.5, 0, 0.5], ["O", "4e", 0.1468, 0.2098, 0.4509], ["O", "4e", 0.243, 0.7041, 0.4481], ["O", "4e", 0.3386, 0.029, 0.2441]], "relaxed_in": "r²SCAN", "starting_structure": "a calculated one from the Alexandria database"}, "ground_state": {"method": "r²SCAN", "program": "our DFT code", "energy_above_hull_meV_per_atom": 38, "magnetic_order": "ferromagnetic"}, "notes_on_the_results": {"notes": ["Within 1.5 eV of the Fermi level the density of states, per eV and atom and averaged over about 0.1 eV, is highest (0.70) at −0.55 eV. It stays above half of that from −0.72 to −0.18 eV. Within 1.5 eV of the Fermi level it is lowest (0.000) at +1.10 eV."]}, "run_times": {"this_property": ["Our DFT code, r²SCAN single point with density of states, 2 runs (20 atoms, 245 k-points, 1,296-point k-mesh for the density of states, spin-polarised): 2.8 to 2.9 min each on 16 vCPUs (AMD EPYC).", "Of these, the runs added for the analysis of the shells (methods run: r²SCAN) used 46 vCPU-minutes.", "Of these, the runs added for the analysis of the Fermi level (methods run: r²SCAN) used 45 vCPU-minutes.", "A calculation may also rest on runs that weren't added for it."]}}